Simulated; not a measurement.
{"formula": "Cs2LiCr(CN)6", "space_group": "Fm-3m", "property": "band gap and magnetic moments under pressure", "method": {"name": "r²SCAN, from cells of slightly less and more volume with the shape and atoms relaxed, at 0 K", "program": "dft", "known_error": "In our tests of r²SCAN on nine mostly stiff crystals without moments, the gap's dE/d ln V was on average 1.0 eV from the measured one and its dE/dP 7 meV per GPa, though a soft crystal's error per GPa can be many times that, and those tests say nothing of a magnet's slopes."}, "notes": ["The remaining notes are on the crystal's structure and ground state.", "r²SCAN can choose the wrong magnetic order, or give one to a crystal that really has none."], "caution": "Some of these results are doubtful; see the notes after them.", "structure": {"cell": {"a": 10.765}, "sites": [["Cs", "8c", 0.25, 0.25, 0.25], ["Li", "4a", 0, 0, 0], ["Cr", "4b", 0.5, 0.5, 0.5], ["C", "24e", 0.3106, 0, 0], ["N", "24e", 0.2026, 0, 0]], "relaxed_in": "r²SCAN", "starting_structure": "a calculated one from the Materials Project"}, "values": {"gap_slope_with_pressure_meV_per_GPa": -102, "gap_slope_with_log_volume_eV": 2.6, "least_direct_gap_slope_with_log_volume_eV": 2.24, "log_moment_slope_with_log_volume": -0.03, "hydrostatic_bulk_modulus_GPa": 25.5}, "ground_state": {"method": "r²SCAN", "program": "dft", "energy_above_hull_meV_per_atom": 163, "band_gap_eV": 2.77, "magnetic_order": "antiferromagnetic"}, "notes_on_the_results": {"notes": ["With 2% less and more volume (steps of 0.02 in ln V), and the shape and atoms relaxed, in the same magnetic order, the pressure changes by +0.54 and −0.48 GPa, which is a bulk modulus of 25.5 GPa.", "The r²SCAN gap changes by −54 meV when squeezed and by +50 meV when stretched, so dE/d ln V is 2.60 eV and dE/dP is −101.8 meV per GPa.", "The least direct gap changes by −47 meV when squeezed and by +43 meV when stretched, so its dE/d ln V is 2.24 eV and its dE/dP is −87.7 meV per GPa.", "The integral of the spin density's size, which is 0.24 μB per atom, changes by +0.06% when squeezed and by −0.05% when stretched, so d ln m/d ln V is −0.03.", "Its elastic constants didn't settle whether the structure is mechanically stable, and these results are for it with its symmetry kept.", "The remaining notes are on the crystal's structure and ground state.", "Without a U, the gap in r²SCAN of a compound with moments on an open d shell can be several times too narrow."]}, "run_times": {"this_property": ["r²SCAN relaxation in a fixed cell, 5 runs (32 atoms, 64 k-points, spin-polarised): from 17 s (1 step) to 33 s (4 steps) on 16 vCPUs (AMD EPYC), summing to 2.1 min.", "r²SCAN single point with band energies, 3 runs (32 atoms, 64 k-points, bands at 21 k-points, spin-polarised): 20 to 23 s each on 16 vCPUs (AMD EPYC), summing to 66 s.", "Together these used 51 vCPU-minutes."]}}